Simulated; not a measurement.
{"formula": "AgZn2GaSe4", "space_group": "I-42m", "property": "barrier to an ion's migration", "of": {"ion": "Ag", "charge": 1, "mechanism": "vacancy", "path": "the easiest"}, "method": {"name": "r²SCAN in a supercell, on paths from nudged elastic bands in the learned potential PET-MAD", "program": "The DFT code, with UPET 0.3.1 and ASE 3.30 for the paths", "known_error": ""}, "notes": ["The barrier is the least energy, above the lowest form of one isolated vacancy, at which the hops that were found join into an endless path. The energy to make the vacancy, its binding to other defects, and zero-point motion are left out.", "The supercell has 64 atoms and repeats every 11.6 Å, with the crystal's lattice held. The vacancy is made by removing Ag⁺, against a uniform background charge, so no polaron goes with it.", "The potential's own figures, the neighbours at the saddle and the size corrections come from structures that the learned potential PET-MAD relaxed and DFT didn't. The potential was trained on r²SCAN, and has no notion of charge.", "Each energy has its own size correction, for the strain between the defect and its periodic copies, which the potential finds in a cell of 320 atoms. By a sum over point charges, the charge's interaction with its copies makes the barrier too high by about 0.6 eV divided by the static permittivity, which wasn't calculated.", "The search follows a limited number of forms and hops, and can miss a lower path.", "Fixed settings of the search for hops, unless a run says otherwise: BFGS relaxes the defect's forms to 0.015 eV/Å or for 150 steps, whichever comes first. Each hop is first relaxed halfway along, in up to 5 of the roomiest ways past the atoms in between. Only hops that may bear on a barrier, and a few more, get a band, by one of those ways. Another way gets one only if its middle lies below that band's top, so a lower way can be missed. A band starts with 5 to 9 images between its ends, and has springs of 1 eV/Å² and the improved tangent. FIRE moves it to 0.3 eV/Å or for 25 steps, and then, with its top image climbing and looser limits for the others, to 0.04 eV/Å or for 80 steps. A band that passes a resting place is split there. A top image that hasn't settled is then moved on its own, by BFGS. A hop is given up if its ends relax to other places, if over 0.12 eV/Å is left on its top image, or if an atom jumps over 2.2 Å between images. In a larger cell BFGS relaxes each form and saddle to 0.01 eV/Å or for 110 steps, with a saddle kept from moving along its unstable mode, or along its band if none is found. It counts as lost there if its fastest atom's distance to one of its 4 nearest neighbours changes by over 0.3 Å. Any band still running 120 minutes into the search is stopped, and so is any relaxation at 180 minutes.", "Fixed settings of the denser bands in PET-MAD: up to 12 hops that still have no saddle, and may decide the easiest path or the barrier that was asked for, get such bands from two starts, and keep the lower. Those have 7 to 35 images between their ends, whatever number the run has set, and springs of 5 eV/Å². FIRE moves them whole for up to 250 steps, and only then do their top images climb, by BFGS. They are given up 220 minutes into the search, and in this potential the search's other two limits on time are 180 minutes longer than usual.", "Fixed settings of DFT's correction of a hop: it takes up to 10 quasi-Newton steps, which start from the potential's force constants and move no atom over 0.2 Å. They end once the next is predicted to change the energy by under 0.02 eV, or 0.06 after the last that is allowed, and that change is added. A saddle whose first forces reach 0.15 eV/Å (rms) is also tested by a step off it, if any step is left.", "The remaining notes are on the crystal's structure and ground state.", "r²SCAN puts Cu's and Ag's filled d levels too high, so such a compound's gap is typically 0.6 to 1.1 eV too narrow, and can close."], "caution": "Some of these results are doubtful; see the notes after them.", "structure": {"cell": {"a": 5.823, "c": 11.212}, "sites": [["Ag", "2a", 0, 0, 0], ["Zn", "4d", 0, 0.5, 0.25], ["Ga", "2b", 0, 0, 0.5], ["Se", "8i", 0.2346, 0.2346, 0.3707]], "relaxed_in": "r²SCAN", "starting_structure": "a calculated one from the Materials Project"}, "values": {"barrier_eV": 1.43, "path_crosses_the_crystal": "in the ab plane", "hops_calculated_in_DFT": [{"between": "two Ag sites", "length_Å": 5.82, "direction": "along a", "saddle_above_the_lowest_form_eV": 1.43}, {"between": "two Ag sites", "length_Å": 8.24, "direction": "along ⟨110⟩", "saddle_above_the_lowest_form_eV": 1.54}, {"between": "two Ag sites", "length_Å": 6.96, "direction": "along ⟨111⟩", "saddle_above_the_lowest_form_eV": 1.58}], "neighbours_of_the_moving_ion": {"at_the_limiting_saddle": "4 Se at 2.62 Å and 2 Zn at 2.82 to 2.85 Å", "nearest_other_atom_there": "Ga at 2.98 Å", "nearest_Se_there_had_they_not_moved": "2.51 to 2.54 Å", "nearest_Se_when_it_is_on_its_lattice_site": "4 at 2.62 Å"}, "size_correction_in_the_barrier_eV": -0.08, "by_the_learned_potential_alone": {"barrier_eV": 1.4, "energies_along_the_limiting_hop_without_size_correction_eV": [0.0, 0.17, 0.6, 1.05, 1.38, 1.48, 1.39, 1.06, 0.61, 0.18, 0.0], "limiting_hop_bows_by_Å": 0.0}}, "ground_state": {"method": "r²SCAN", "program": "dft", "energy_above_hull_meV_per_atom": 9, "magnetic_order": "none"}, "notes_on_the_results": {"notes": ["For the lowest vacancy, the limiting saddle and the other saddles, DFT's energy is that of a structure which the potential relaxed and DFT didn't, since DFT's forces on it were already small.", "On the potential's vacancy and saddle, r²SCAN found forces of 0.03 eV/Å (rms), for which the change from relaxing, under 0.02 eV, was only estimated.", "Joining hops into one network in all three directions takes 1.58 eV, by a calculation that rests partly on structures which only the potential relaxed. As the potential relaxes it, the path of the 1.58 eV hop bows 3.3 Å, so there may be other ways between its ends, which weren't followed.", "In the supercell the potential has 1.48 eV for the saddle that limits its own easiest path, and on the same structures, with no atom moved, a second potential, PET-OMat, has 1.50 eV.", "The remaining notes are on the crystal's structure and ground state.", "Learned potentials relaxed some other structures of this formula and put them higher, and DFT didn't calculate them, so one may still be lower."]}, "run_times": {"this_property": ["The learned potential PET-MAD, relaxations and nudged elastic bands for a vacancy's hops, then single points of the smaller cell in PET-OMat (63 atoms, at least 3 paths, minima and saddles relaxed again with 319 atoms): 14 min on 16 vCPUs (AMD EPYC).", "The learned potential PET-MAD, finite-difference Hessian to precondition DFT's steps, 4 runs (63 atoms): 34 to 50 s each on 4 vCPUs (Intel Xeon), summing to 2.8 min.", "r²SCAN single point, 4 runs (63 atoms, 1 k-point, charged cell): 35 to 45 s each on 4 vCPUs (AMD EPYC), summing to 2.6 min.", "Together these used 4.2 vCPU-hours."]}}